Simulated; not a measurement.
{"formula": "NH4PO3", "space_group": "P2_12_12_1", "property": "effective masses", "method": {"name": "r²SCAN+rVV10 without spin–orbit coupling or phonons, as the bare bands' conductivity masses, averaged over each edge's carriers at 300 K", "program": "The DFT code and BoltzTraP2 26.3.1", "known_error": "We have no test on bands as narrow as its holes', whose masses depend strongly on the functional, and whose real carriers often hop as small polarons, while in our tests the electrons' masses of 12 semiconductors were 8% off HSE06's."}, "notes": ["A carrier's mass is the harmonic mean over directions.", "The distance to the next band is the least at one k-point, among the states within 0.1 eV of the edge.", "Coordinates of k are in the reciprocal axes of the conventional cell.", "The remaining notes are on the crystal's structure and ground state.", "The gap in r²SCAN+rVV10 is typically 20 to 30% too narrow, by our tests."], "values": {"electron_mass_mₑ": 0.51, "electron_masses_by_direction_mₑ": {"along b": 0.51, "along c": 0.52, "along a": 0.52}, "electron_density_of_states_mass_mₑ": 0.51, "effective_density_of_conduction_states_at_300_K_per_cm3": 9.1e+18, "conduction_bottom_at": "Γ", "distance_to_the_next_conduction_band_eV": 1.21, "hole_mass_mₑ": 15, "hole_masses_by_direction_mₑ": {"along b": 9.5, "along a": 14, "along c": 41}, "hole_density_of_states_mass_mₑ": 14, "effective_density_of_valence_states_at_300_K_per_cm3": 1.4e+21, "valence_top_at": "near k = (0, 0.43, 0)", "distance_to_the_next_valence_band_eV": 0.0}, "structure": {"cell": {"a": 4.222, "b": 6.513, "c": 11.66}, "sites": [["N", "4a", 0.1497, 0.1735, 0.1576], ["H", "4a", 0.0642, 0.1666, 0.0754], ["H", "4a", 0.0268, 0.7133, 0.2852], ["H", "4a", 0.167, 0.7224, 0.6587], ["H", "4a", 0.235, 0.0287, 0.1773], ["P", "4a", 0.0279, 0.3315, 0.5737], ["O", "4a", 0.1168, 0.0394, 0.9214], ["O", "4a", 0.1784, 0.2419, 0.6779], ["O", "4a", 0.2247, 0.6618, 0.9681]], "relaxed_in": "r²SCAN+rVV10", "starting_structure": "a calculated one from the Open Quantum Materials Database"}, "ground_state": {"method": "r²SCAN+rVV10", "program": "dft", "energy_above_hull_meV_per_atom": 0, "magnetic_order": "none"}, "run_times": {"this_property": ["r²SCAN+rVV10 single point with band energies, 5 runs (36 atoms, 30 k-points): from 14 s (bands at 42 k-points) to 86 s (bands at 320 k-points) on 16 vCPUs, summing to 3.5 min.", "r²SCAN+rVV10 single point with band energies (36 atoms, 30 k-points, bands at 1 k-point): 25 s on 4 vCPUs (Intel Xeon).", "BoltzTraP2, band interpolation and Boltzmann transport (36 atoms, 9 bands, 283 irreducible k-points): 5 s on 4 vCPUs (Intel Xeon).", "Together these used 57 vCPU-minutes."]}}